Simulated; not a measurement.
{"formula": "C13H16O3", "space_group": "P2_1", "property": "spin–orbit splittings at the band edges", "method": {"name": "r²SCAN with spin–orbit coupling", "program": "dft", "known_error": "In our tests on 11 semiconductors with no atom heavier than tellurium, r²SCAN's split-off energies were typically 5% under the measured ones (in Carrier and Wei, arXiv:cond-mat/0403409), while its gaps are usually too narrow, and its spin splittings have had only one test against measurement (Sakano et al., arXiv:1205.3005)."}, "notes": ["The bands, and so the gap, were made self-consistent with spin–orbit coupling, with no atom moved.", "Coordinates of k are in the reciprocal axes of the conventional cell.", "The remaining notes are on the crystal's structure and ground state.", "In a crystal of molecules, the gap in r²SCAN+rVV10 was typically 35 to 45% narrower than by G₀W₀ in our tests."], "values": {"r²SCAN_gap_without_the_coupling_eV": 3.67, "r²SCAN_gap_with_the_coupling_eV": 3.67, "valence_top_at": "zone-boundary point k = (0.5, 0, 0)", "conduction_bottom_at": "near k = (0.46, 0, 0.37)", "valence_spin_splitting_meV": 0, "valence_spin_splitting_coefficient_α_eV_Å": "under 0.05", "conduction_spin_splitting_meV": 0, "conduction_spin_splitting_coefficient_α_eV_Å": "under 0.05"}, "structure": {"cell": {"a": 7.06, "b": 8.324, "c": 9.124, "beta": 92.27}, "sites": [["C", "2a", 0.0142, 0, 0.163], ["C", "2a", 0.0231, 0.1339, 0.4117], ["C", "2a", 0.1025, 0.5684, 0.7154], ["C", "2a", 0.1111, 0.8598, 0.2385], ["C", "2a", 0.1703, 0.1221, 0.1194], ["C", "2a", 0.1826, 0.3404, 0.3063], ["C", "2a", 0.2242, 0.9417, 0.899], ["C", "2a", 0.2226, 0.9002, 0.3542], ["C", "2a", 0.228, 0.0747, 0.3946], ["C", "2a", 0.273, 0.1847, 0.262], ["C", "2a", 0.3149, 0.0507, 0.0156], ["C", "2a", 0.3553, 0.1118, 0.5283], ["C", "2a", 0.4221, 0.1863, 0.9434], ["H", "2a", 0.0362, 0.6115, 0.4818], ["H", "2a", 0.0787, 0.4672, 0.9304], ["H", "2a", 0.0911, 0.7373, 0.2009], ["H", "2a", 0.099, 0.2221, 0.0618], ["H", "2a", 0.1095, 0.0031, 0.8374], ["H", "2a", 0.1678, 0.8318, 0.9459], ["H", "2a", 0.3041, 0.8135, 0.4191], ["H", "2a", 0.329, 0.9052, 0.8207], ["H", "2a", 0.3118, 0.0414, 0.6219], ["H", "2a", 0.349, 0.2389, 0.5586], ["H", "2a", 0.3282, 0.2535, 0.867], ["H", "2a", 0.4162, 0.9805, 0.0832], ["H", "2a", 0.4243, 0.1993, 0.2481], ["H", "2a", 0.4795, 0.2709, 0.0246], ["H", "2a", 0.4605, 0.6395, 0.1184], ["H", "2a", 0.5021, 0.082, 0.5064], ["O", "2a", 0.0318, 0.3074, 0.3898], ["O", "2a", 0.223, 0.4766, 0.2759], ["O", "2a", 0.274, 0.5698, 0.7154]], "relaxed_in": "r²SCAN+rVV10", "starting_structure": "a measured one from the Crystallography Open Database"}, "ground_state": {"method": "r²SCAN+rVV10", "program": "dft", "energy_above_hull_meV_per_atom": 172, "magnetic_order": "none"}, "notes_on_the_results": {"notes": ["Without the coupling, neither edge is a threefold level that lies clear of the other bands, so no split-off energy is given.", "Spins at the valence edge: the band's two branches lie within 1 meV of each other. Near the zone-boundary point k = (0.5, 0, 0) they have no splitting that is linear in k, or one with a coefficient under 0.05 eV Å.", "Spins at the conduction edge: the band's two branches lie within 1 meV of each other. Near the zone-boundary point k = (0.5, 0, −0.5) they have no splitting that is linear in k, or one with a coefficient under 0.05 eV Å.", "The remaining notes are on the crystal's structure and ground state.", "Its volume ends 7% smaller than in the measured structure from which it began. The calculation leaves out thermal and zero-point expansion."]}, "run_times": {"this_property": ["r²SCAN single point, 2 runs (64 atoms): 19 s (24 k-points) and 40 s (72 k-points) on 16 vCPUs (Intel Xeon).", "r²SCAN single point with band energies, 3 runs (64 atoms, 24 k-points): from 12 s (bands at 10 k-points) to 52 s (bands at 57 k-points) on 16 vCPUs (Intel Xeon), summing to 1.8 min.", "r²SCAN+SOC single point with band energies (64 atoms, 24 k-points, with a search for the band edges over many further k-points): 4.4 min on 16 vCPUs (Intel Xeon).", "Together these used 1.9 vCPU-hours."]}}